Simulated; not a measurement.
{"formula": "GaAl4P5", "space_group": "Imm2", "property": "point defect", "of": {"defect": "Mg on Al's site", "site": ["Al", "4d", 0, 0.1998, 0.0002]}, "method": {"name": "r²SCAN supercell at one k-point, searched from several starting structures in PBEsol, corrected for its size, and set against HSE06's band edges", "program": "VASP 6.6.1, with our DFT code for the band edges and the permittivity, and pydefect 0.10.1 for the correction", "known_error": "Twenty-four acceptors' levels were 0.26 eV from measured ones on average, and mostly too deep; formation energies were 0.5 eV off for Schottky and Frenkel pairs, nearly all in halides, and a like calculation of neutral oxygen vacancies was 0.8 eV off."}, "notes": ["Only the nearest neighbours are listed, so longer bonds may be left out.", "The remaining notes are on the crystal's structure and ground state.", "The gap in r²SCAN is typically 20 to 30% too narrow, by our tests."], "caution": "Some of these results are doubtful; see the notes after them.", "values": {"host_band_gap_eV": 2.27, "stable_charges": [0, -1], "transition_levels": [{"charges": "0/-1", "above_valence_band_eV": 0.07, "below_conduction_band_eV": 2.2, "kind": "shallow acceptor"}], "formation_energy_with_fermi_level_at_valence_band_top_eV": {"0": 1.75, "-1": 1.82}, "formation_energy_with_fermi_level_in_mid_gap_eV": 0.69, "growth_for_these_energies": {"favours_the_defect": "most", "chemical_potentials_from_elements_at_0_K_eV": {"Mg": -1.25, "Al": -1.3}, "in_equilibrium_with": ["solid GaP from the Materials Project", "solid Mg₃P₂ from the Materials Project", "solid MgP₄ from the Materials Project"]}}, "structure": {"cell": {"a": 3.873, "b": 19.354, "c": 5.471}, "sites": [["Ga", "2a", 0, 0, 0], ["Al", "4d", 0, 0.1998, 0.0002], ["Al", "4d", 0, 0.4002, 0], ["P", "2b", 0, 0.5, 0.7497], ["P", "4d", 0, 0.0999, 0.7497], ["P", "4d", 0, 0.3, 0.7502]], "relaxed_in": "r²SCAN", "starting_structure": "a guess, made by putting other elements into another crystal's structure, and relaxing or resizing it with learned potentials"}, "ground_state": {"method": "r²SCAN", "program": "our DFT code", "energy_above_hull_meV_per_atom": 2, "magnetic_order": "none"}, "notes_on_the_results": {"notes": ["Charges from +1 to −1 were calculated, in a supercell of 50 atoms whose images lie 9.5 Å apart. There, at one mean-value k-point, away from Γ, VASP relaxed eight defect structures with PBEsol, and then, with r²SCAN, the best at each charge that the defect held. A relaxation stops, often at its first step in the second functional, once it is predicted to gain under 4 meV more in the first or 8 meV in the second, and that gain is counted. One that runs out of steps may have up to 50 meV left. The size correction (after Kumagai and Oba) uses a static permittivity of 9.9. Of two sites it is on the one that is lowest at a charge of −1, by 0.04 eV in PBEsol. Its other charges were started only there, and on another site its levels may differ.", "Aligned by the mean electrostatic potential, HSE06's valence-band top lies 0.31 eV below r²SCAN's, and its conduction-band bottom 0.05 eV above r²SCAN's, whose gap is 1.91 eV with the supercell's settings. Unless it is said below, a deep level stays put while those edges move, so its depth changes by that edge's shift.", "The level (0/−1) is shallow: no deeper state of its hole was found by a search that began in PBEsol, and a hydrogen-like model with a calculated band mass of 0.53 free-electron masses binds it by roughly 0.074 eV.", "At a charge of −1, it has 4 P at 2.48 Å, where Al had 4 P at 2.37 Å.", "These energies put the crystal 2 meV per atom above its competing phases of other formulas, which is within the functional's error, so it is taken as level with them, which narrows the chemical potentials' range or fixes them.", "With the Fermi level at the valence-band top, the formation energy is 2.60 eV at a charge of +1. By these runs that charge is never stable, and in a larger cell the defect may not keep it.", "With the Fermi level less than 0.45 eV below the conduction-band bottom its energy is below zero, so it would form until it had pushed the Fermi level back."]}, "run_times": {"this_property": ["Our DFT code, r²SCAN single point (10 atoms, 48 k-points): 7 s on 4 vCPUs (AMD EPYC).", "Our DFT code, HSE06 single point with band energies (10 atoms, 64 k-points, bands at 2 k-points): 63 s on 16 vCPUs (AMD EPYC).", "Our DFT code, r²SCAN single point with band energies (10 atoms, 144 k-points, bands at 4 k-points): 11 s on 4 vCPUs (AMD EPYC).", "Our DFT code, r²SCAN DFPT Γ-point phonons, permittivity and Born charges with their ground state (10 atoms, 80 k-points, further k-points of its own for the field's response): 35 s on 16 vCPUs (AMD EPYC).", "pydefect, finite-size charge corrections, 8 runs: 2 to 3 s each on 4 vCPUs (Intel Xeon), summing to 17 s.", "Its runs, timed or not, include those on the perfect crystal, and any on an element, but not those behind its hull of competing phases."]}}